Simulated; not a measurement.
{"formula": "Sc4GaC2Sb", "space_group": "P-6m2", "property": "optical response and colour of a metal", "method": {"name": "r²SCAN", "program": "dft", "known_error": "In our tests on 21 metals, its reflectance near 633 nm missed the measured one by 4 percentage points in the median, but by 19 to 28 in copper, TiN and AuAl₂, and in an earlier test by 38 in VN."}, "notes": ["The spectrum is that of independent particles, without local fields or spin–orbit coupling. The free electrons' damping isn't calculated, but taken as 0.1 eV. The transitions between bands are smeared by 0.1 eV, and their lifetimes, which would smooth peaks and dips, are left out.", "A reflectance is a flat surface's at normal incidence, and the colour is that of its mirror reflection in daylight. They and ε are means over polarisations. The film is free-standing and has that mean ε, and the sunlight is AM1.5G. The sphere is far smaller than the wavelength, and a value for a range is a mean over photon energy.", "The lowest plasmon is taken as the first energy at which ε₁ rises through zero with an ε₂ under 2, or under 5 if that zero is sharp. The strongest peak of energy loss can lie far higher. Over 8 eV ε₁ often grazes zero, so the plasmon can be many eV wide, and another zero could have counted. Its energy hasn't been tested against measurement."], "values": {"unscreened_plasma_energy_of_free_electrons_eV": 4.5, "least_unscreened_plasma_energy_over_polarisations_eV": 0.41, "polarisation_of_plasmon_and_onset": "across c", "lowest_plasmon_eV": 14.03, "interband_onset_eV": null, "reflectance_percent": {"450 nm": 42, "550 nm": 50, "633 nm": 55, "650 nm": 56}, "permittivity_at_633_nm": {"ε1": -1.5, "ε2": 15}, "interband_ε2": {"0.5 eV": 7.6, "0.75 eV": 22, "1 eV": 22, "1.25 eV": 22, "1.5 eV": 17, "2 eV": 14, "3 eV": 7.3, "5 eV": 8.2}, "plasmonic_quality_−ε1/ε2_at_633_nm": 0.1, "colour_CIELAB": {"L*": 76, "a*": 0, "b*": 9, "C*": 9}, "sunlight_absorbed_by_an_opaque_piece_percent": 46, "daylight_through_a_10_nm_film_percent": 36, "width_of_hyperbolic_range_eV": 0.38, "absorption_of_a_small_sphere_in_water_um2_per_um3": {"400 to 700 nm": 21, "700 to 1350 nm": 5.4}, "mean_interband_ε2_from_800_to_2500_nm": 20}, "structure": {"cell": {"a": 3.364, "c": 14.364}, "sites": [["Sc", "2g", 0, 0, 0.3307], ["Sc", "2h", "1/3", "2/3", 0.161], ["Ga", "1a", 0, 0, 0], ["C", "2i", "2/3", "1/3", 0.2504], ["Sb", "1d", "1/3", "2/3", 0.5]], "relaxed_in": "r²SCAN", "starting_structure": "a calculated one from the Open Quantum Materials Database"}, "ground_state": {"method": "r²SCAN", "program": "dft", "energy_above_hull_meV_per_atom": 33, "magnetic_order": "none"}, "notes_on_the_results": {"notes": ["The free electrons' plasma energy is 4.50 eV (5.5 across c and 0.4 along c). The plasmon is given for light polarised across c, where the crystal conducts best. That polarisation's ε₁ first rises through zero at 3.02 eV, but with an ε₂ of 7.8 that is too damped to count as a plasmon. The lowest zero that is sharp, or has little loss, is the plasmon at 14.03 eV.", "Up to 8 eV, the mean ε₂ of the transitions between bands has local peaks of 27 at 0.9 eV and 11 at 4.3 eV. For light polarised across c, the ε₂ of the transitions between bands is already over 1 at 0.3 eV, the lowest energy that is looked at, so no onset is given. A clear window, in which it stays under 1 just above the plasmon, is looked for only where the plasmon lies under 5 eV.", "At 633 nm, by axis, ε is −7.5 + 14i across c and 10 + 16i along c. Depending on the polarisation, it reflects 61% across c and 44% along c, a contrast of 17 points.", "Between 0.5 and 5 eV, a small sphere of it in water absorbs with its most prominent peak at 2.88 eV, where its cross-section for each volume is 31 μm² per μm³ and ε is −0.94 + 8.0i for the polarisation that absorbs most. By 5 eV that cross-section has risen further, to 64. The sphere's plasmon needs ε₁ near −3.5 and a small ε₂.", "From 0.3 eV, the lowest energy that is looked at, to 0.68 eV the crystal is hyperbolic: ε₁ is negative for one polarisation and positive for another, and in both larger in size than ε₂. The loss matters least at 0.40 eV, where ε is −154 + 51i across c and 29 + 9.5i along c. Its upper end is set by the negative ε₁, and just beyond it ε is −23 + 24i across c."]}, "run_times": {"this_property": ["r²SCAN single point with independent-particle optics (8 atoms, 507 k-points, 104 bands, k·p interpolation between the k-points): 64 s on 4 vCPUs (AMD EPYC)."]}}